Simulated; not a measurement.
{"property": "XPS core-level shifts at a defect", "host": "rutile TiO₂", "formula": "TiO2", "space_group": "P4_2/mnm", "defect": "W on a site of Ti", "symbol": "W_Ti(+2)", "charge": 2, "series": ["Core-level shifts of the host's atoms around a guest on a site of Ti in rutile TiO₂"], "method": "Every value is calculated by DFT, and not measured, in the plane-wave PAW program VASP 6.6.1. The cell has 144 sites, on a lattice from r²SCAN in our DFT code, with one mean-value k-point, a cutoff of 410 eV and the PAW files O, Ti_sv and W_sv. The start is the lowest state of this charge in an earlier search of many sites, shapes and spins, in r²SCAN and HSE06. Its relaxation is in the meta-GGA r²SCAN, as a closed shell. That state's bonds, charges and core levels are used to choose at most three atoms, within 5.5 Å of the defect. On that structure, r²SCAN, the screened hybrid HSE06 and the GGA PBEsol give each one's binding energy as the difference of two total energies (ΔSCF), without and with a whole core hole. Its electron leaves the cell, the valence electrons relax, and the atoms and the other core electrons are held. The hole has no spin, and there is no spin–orbit coupling. Such an energy holds a constant of the PAW file, so only its shift is given, from a reference in the same supercell. Our own code aligns each cell with the perfect one by its far atoms' core levels, and takes out the potential of a charged defect's images, as Kumagai and Oba's point charges (Phys. Rev. B 89, 195205) in the crystal's calculated static permittivity. Bader charges are from critic2, with the smooth valence density summed in the whole density's basins, so they can differ from all-electron ones. The warm-ups start from neutral atoms' density, which in a charged cell draws a harmless warning from VASP's mixer (BRMIX).", "definitions": "A positive shift is to a higher binding energy. It's that between two peaks of one sample, with one Fermi level, in the limit of few defects. A defect that moves the Fermi level also moves all the peaks together, which isn't counted. A charged defect's own potential is counted, with no screening by free carriers or by a nearby defect of the other sign. The initial-state part is from the Kohn–Sham core level in the ground state, and the screening part is the rest, which is negative where the electrons screen the hole better than at the reference. The final state is the one that an SCF with a closed shell reached, and there are no satellites, widths or intensities. Few atoms lie beside a dilute defect, so a shift doesn't show that its peak could be seen. A small v is a vacancy.", "lab_check": "This method missed its lab check, whose mark was a mean miss of 25%. On 36 shifts of a host's atom with one or two known bonds changed, r²SCAN's mean miss was 0.63 eV, or 56% of the measured shifts' mean size (59% in HSE06 and 52% in PBEsol). Of the 34 that were measured at 0.3 eV or more, it gave 33 the right sign and 1 almost no shift, but it gave the smaller shift of Si–H in silicon the wrong sign. All are lines of O, C, Si, Ge or As, so no metal's line was checked, and none was measured at a lone defect in a bulk crystal. They are of the same bond at a surface, at an interface or in a film, where its strain, screening and charge differ. Our shift was too large in 13 of the 14 where our defect was charged (mostly O–H), and too small in 15 of the 22 where it was neutral. On 6 shifts between two forms of a guest, mostly in heavily doped or implanted samples, r²SCAN's mean miss was 2.55 eV (89%), with every sign right. Most of that miss is from two shifts in SiO₂ between forms of opposite charge, which it made about 2.5 times too large.", "known_error": "In our tests in r²SCAN, a cell about twice as large moved 35 shifts at 16 charged defects by a mean 0.02 eV (1.5% of their mean size) and at most 0.08, and 12 shifts at 6 neutral ones by a mean 0.04 eV (6%) and at most 0.15, at a deep defect in silicon. A cutoff of 600 eV with harder PAW files for the light elements moved 20 shifts by a mean 0.01 eV (0.7%). Like atoms' core levels in the perfect cells differ by up to 0.04 eV, and mostly by under 0.01, so a shift of under 0.1 eV means little. Searching 47 defects again, with three times the random moves, found a state that was over 0.1 eV lower at 5 of their 154 stable charges (3%), all in oxides.", "notes": ["W's own line isn't given, as this defect is the reference for W's other forms in this crystal."], "lines": [{"line": "O 1s", "atom": "O3", "which": "the O whose bonds the defect changes most, or one of several such, which is on or near a site of its own, 1.9 Å from the nearest part of the defect", "neighbours_in_r²SCAN": "1 W at 1.91 Å and 2 Ti at 2.05 to 2.06 Å", "Bader_charge_in_r²SCAN_e": -1.15, "against": "the line of O in the perfect crystal", "shift_eV": {"r²SCAN": 0.48, "HSE06": 0.52, "PBEsol": 0.43}, "agreement_between_methods": "The three methods agree on the sign. They span 0.09 eV, or 19% of their mean size.", "parts_in_r²SCAN_eV": {"initial_state": 0.44, "screening": 0.04}, "alignment_and_images_included_in_r²SCAN_eV": -0.01, "reference_sites_in_r²SCAN": [{"neighbours": "3 Ti at 1.95 to 1.98 Å", "Bader_charge_e": -1.17}]}, {"line": "Ti 2p", "atom": "Ti8", "which": "of the Ti at and around the defect, the one with the largest initial-state shift, which is on or near a site of its own, 3.0 Å from the nearest part of the defect", "neighbours_in_r²SCAN": "6 O at 1.87 to 2.06 Å", "Bader_charge_in_r²SCAN_e": 2.33, "against": "the line of Ti in the perfect crystal", "shift_eV": {"r²SCAN": 0.08, "HSE06": 0.08, "PBEsol": 0.06}, "agreement_between_methods": "The three methods agree that it's within 0.1 eV of zero. They span 0.02 eV.", "parts_in_r²SCAN_eV": {"initial_state": 0.06, "screening": 0.02}, "alignment_and_images_included_in_r²SCAN_eV": -0.01, "reference_sites_in_r²SCAN": [{"neighbours": "6 O at 1.95 to 1.98 Å", "Bader_charge_e": 2.34}]}], "structure_in_r²SCAN": {"shape": "One W lies on a 6-fold site of Ti, with 6 O at 1.91 to 1.96 Å.", "largest_force_eV_per_Å": 0.02, "triplet_above_the_closed_shell_at_this_structure_and_k_point_eV": 2.37, "nearest_and_most_shifted_atoms": {"columns": "atom, x, y and z (Å from the defect's middle), Bader charge (e), and initial-state shift (eV; O 1s and Ti 2p) from its own site in the perfect crystal, or for one of the defect's own atoms from its reference", "rows": ["W1 0.000 0.000 0.000 +3.10 –", "O2 0.879 -0.911 1.426 -1.15 +0.44", "O3 0.879 -0.911 -1.426 -1.15 +0.44", "O4 -0.912 0.883 1.425 -1.15 +0.44", "O5 -0.912 0.883 -1.425 -1.15 +0.44", "O6 1.358 1.357 0.000 -1.17 +0.30", "O7 -1.386 -1.380 0.000 -1.18 +0.22", "Ti8 -0.012 -0.008 -3.047 +2.33 +0.06", "Ti9 -0.012 -0.008 3.047 +2.33 +0.05", "O10 3.183 -1.423 0.000 -1.17 -0.10", "O11 -1.427 3.184 0.000 -1.17 -0.11", "O12 1.388 -3.215 0.000 -1.17 -0.10", "O13 -3.221 1.390 0.000 -1.17 -0.10", "O14 1.375 1.379 2.933 -1.17 -0.05", "O15 1.377 1.377 -2.933 -1.17 -0.05", "O16 -1.406 -1.402 2.940 -1.17 -0.04", "O17 0.879 -0.908 4.428 -1.15 +0.13", "O18 -0.911 0.883 -4.429 -1.15 +0.13"]}, "primitive_cell_Å": ["0.0000 0.0000 2.9532", "4.5962 0.0000 0.0000", "0.0000 4.5962 0.0000"], "supercell_matrix": [[3, 0, 2], [-3, 2, 0], [-3, 0, 2]], "nearest_image_Å": 12.8}, "run_times": ["r²SCAN relaxation in VASP, with core levels and a triplet's single point (144 atoms): 1,741 s on 16 vCPUs (Intel Xeon).", "r²SCAN relaxation of the perfect cell in VASP, with core levels and Bader charges (144 atoms): 364 s on 16 vCPUs (AMD EPYC).", "r²SCAN single point in VASP, and its Bader charges in critic2, 2 runs (144 atoms): 256 to 343 s each on 16 vCPUs (AMD EPYC, Intel Xeon).", "r²SCAN single points without a core hole and with each, in VASP, from a semilocal warm-up, 3 runs (144 atoms): 408 to 920 s each on 16 vCPUs (AMD EPYC, Intel Xeon).", "HSE06 single point without a core hole, in VASP, from a semilocal warm-up, 2 runs (144 atoms): 1,657 to 2,081 s each on 16 vCPUs (AMD EPYC, Intel Xeon).", "HSE06 single point with a core hole, in VASP, from a semilocal warm-up, 4 runs (144 atoms): 2,272 to 17,308 s each on 16 vCPUs (AMD EPYC).", "PBEsol single points without a core hole and with each, in VASP, from a semilocal warm-up, 3 runs (144 atoms): 265 to 793 s each on 16 vCPUs (AMD EPYC).", "PBEsol single point without a core hole, in VASP, from a semilocal warm-up (144 atoms): 177 s on 16 vCPUs (AMD EPYC)."]}